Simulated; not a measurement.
{"material": "amorphous Al₆₄La₂₉Si₇ oxynitride with 18% N", "family": "silicate glasses and oxynitrides", "design": {"base": "Al", "second": "Si", "second_percent": 7, "third": "La", "third_percent": 29, "fourth": null, "fourth_percent": 0, "nitrogen": 18}, "nominal_atomic_percent": {"Al": 26.58, "La": 12.04, "N": 10.53, "O": 47.95, "Si": 2.91}, "method": "One cell of this glass, which learned potentials quenched from the melt and DFT then relaxed. One cell's values scatter about the glass's. Springs kept the hot anions from pairing. So fast a quench leaves more disorder than a real glass has, and the composition may really crystallise or unmix. VASP then calculated the cells in r²SCAN+rVV10 at one k-point, without spin. A cell counts as relaxed if no force is over 0.15 eV/Å. A learned potential proposes how the ions follow a strain or a field, and directions in which it slides are pinned. That can leave one cell's modulus a fifth too high. The moduli are Voigt's averages, an upper bound. Neighbours are counted within 1.32 times the cation's usual distance to its three nearest anions, and their means are over the cations. The mean bond length averages each kind of bond's median. The formation energy is from the elements' crystals and molecules, whose runs had their own cutoff and k-meshes, with no correction. The electrons' responses are plain r²SCAN's. The spectrum is of independent electrons on a finer mesh, with the empty bands raised by HSE06's shift. Tauc's line is fitted where α is 30,000 to 200,000 per cm, and no gap is given where it ends well below the cells' lowest transitions. The index is at 633 nm, from ε∞ in a finite field, with that spectrum's dispersion.", "check_against_measurements": {"summary": "Against measurements on dense films and bulk glasses of oxides and oxynitrides, this method's mean error, and its root-mean-square error in a change, were: density 1% low and 5% (45 cases); Young's modulus 18% low and 21% (29 cases); index 1% high and 3% (34 cases); dielectric constant κ 3% low and 37% (76 cases); Tauc gap 13% low and 23% (31 cases, and 1 with no value). Over amorphous materials of all sorts, they were 1% high and 2% for 50 bond lengths, and 1% high and 13% for 53 coordination numbers. No formation energy or thermal conductivity was compared.", "properties": {"density": {"bar": "met", "least_change_taken_as_resolved": "12%"}, "Young's modulus": {"bar": "missed, with an error in a change of 21% (23% among films), against a bar of 11% and 64% for predicting no change", "least_change_taken_as_resolved": "26%"}, "refractive index": {"bar": "missed, with an error in a change of 4.1% among films, against a bar of 3.5% and 19% for predicting no change", "least_change_taken_as_resolved": "7%"}, "dielectric constant κ": {"bar": "missed, with an error in a change of 37% (45% among films), against a bar of 15% and 90% for predicting no change", "least_change_taken_as_resolved": "57%"}, "Tauc gap": {"bar": "missed, with an error in a change of 23%, against a bar of 9% and 39% for predicting no change", "least_change_taken_as_resolved": "26%"}, "mean bond length": {"bar": "missed, with an error in a change of 2.7% among films, against a bar of 2% and 22% for predicting no change", "least_change_taken_as_resolved": "4%"}, "mean coordination number": {"bar": "missed, with an error in a change of 13% (15% among films), against a bar of 10% and 69% for predicting no change", "least_change_taken_as_resolved": "17%"}}}, "atoms_in_the_cell": {"Al": 27, "La": 12, "N": 11, "O": 48, "Si": 3}, "density_g_per_cm3": 4.3, "youngs_modulus_gpa": 122.113, "mean_coordination": 4.929, "mean_bond_length_angstrom": 2.081, "formation_energy_ev_per_atom": -2.992, "bulk_modulus_gpa": 102.878, "shear_modulus_gpa": 46.888, "failures": [], "structure_from_the_learned_potential": {"cubic_cell_side_angstrom": 10.996, "positions_angstrom": {"Al": [[3.996, 3.309, 9.618], [6.056, 0.336, 5.464], [0.912, 9.367, 6.187], [3.7, 2.343, 4.319], [9.138, 1.955, 0.364], [10.534, 10.568, 3.66], [2.056, 5.268, 9.36], [7.947, 0.321, 9.198], [2.461, 3.636, 6.761], [8.191, 2.013, 6.374], [4.902, 0.999, 8.625], [7.227, 3.076, 9.093], [8.829, 9.918, 1.05], [0.214, 2.694, 5.104], [1.132, 2.454, 10.763], [6.243, 3.093, 4.117], [5.407, 3.695, 6.859], [1.475, 1.2, 3.012], [4.001, 10.126, 6.707], [10.76, 6.633, 7.497], [7.828, 7.244, 1.152], [3.251, 7.14, 3.196], [5.885, 9.868, 0.102], [3.301, 8.46, 9.322], [3.531, 9.967, 4.1], [5.344, 5.506, 3.034], [8.366, 1.108, 3.241]], "La": [[8.058, 5.524, 5.695], [10.99, 7.836, 2.548], [6.867, 8.688, 7.512], [9.354, 4.612, 1.638], [3.761, 6.621, 6.356], [10.359, 3.269, 8.347], [2.813, 10.489, 0.831], [5.527, 2.159, 1.042], [10.699, 9.364, 9.323], [6.81, 8.617, 3.579], [1.987, 4.44, 2.164], [5.236, 6.384, 10.842]], "N": [[1.7, 6.525, 3.901], [5.13, 9.817, 5.03], [10.356, 6.137, 5.819], [8.279, 1.819, 8.201], [5.49, 2.836, 8.468], [1.189, 2.382, 6.757], [10.421, 3.06, 10.758], [7.277, 8.957, 0.808], [8.869, 10.379, 2.86], [8.179, 5.944, 10.956], [3.309, 0.547, 7.664]], "O": [[3.95, 1.597, 10.192], [2.191, 3.926, 10.545], [3.06, 6.702, 9.496], [1.769, 1.844, 1.329], [10.892, 9.303, 4.782], [6.27, 6.678, 1.98], [10.187, 8.896, 0.549], [9.333, 2.109, 2.112], [2.605, 9.497, 5.603], [6.231, 0.063, 9.749], [6.691, 6.867, 8.949], [4.685, 6.739, 4.21], [0.14, 4.27, 4.115], [0.674, 10.736, 7.315], [7.544, 2.662, 10.822], [1.847, 5.128, 6.095], [9.595, 2.921, 5.897], [9.244, 6.99, 8.436], [5.26, 1.657, 4.718], [2.012, 2.723, 3.946], [8.086, 4.604, 8.562], [6.962, 2.075, 2.889], [3.259, 8.836, 2.763], [3.928, 3.362, 5.871], [4.56, 8.82, 10.528], [5.577, 5.436, 6.722], [1.144, 1.456, 9.259], [1.976, 9.376, 9.964], [0.879, 10.53, 2.463], [8.916, 0.271, 10.788], [3.125, 4.265, 8.284], [0.728, 8.108, 7.439], [6.834, 4.755, 3.75], [5.066, 10.875, 1.292], [0.512, 5.466, 8.619], [3.795, 5.962, 1.965], [8.843, 7.053, 2.6], [4.879, 4.16, 10.886], [3.137, 0.611, 3.535], [7.807, 0.755, 5.137], [5.787, 0.051, 7.21], [4.15, 8.645, 7.747], [7.449, 7.743, 5.551], [4.638, 3.606, 3.195], [10.991, 1.208, 4.153], [6.879, 3.202, 5.899], [8.554, 9.884, 8.427], [0.277, 5.75, 1.494]], "Si": [[1.674, 0.993, 7.727], [8.116, 6.112, 9.304], [0.704, 5.603, 4.959]]}}, "structure_relaxed_by_dft": {"cubic_cell_side_angstrom": 10.952, "positions_angstrom": {"Al": [[3.968, 3.29, 9.612], [6.045, 0.344, 5.435], [0.918, 9.31, 6.161], [3.669, 2.312, 4.303], [9.126, 1.95, 0.355], [10.47, 10.495, 3.657], [2.049, 5.248, 9.337], [7.915, 0.328, 9.164], [2.45, 3.6, 6.739], [8.163, 2.019, 6.351], [4.877, 0.99, 8.605], [7.205, 3.08, 9.07], [8.806, 9.884, 1.04], [0.215, 2.688, 5.071], [1.135, 2.441, 10.722], [6.206, 3.088, 4.099], [5.378, 3.679, 6.857], [1.437, 1.182, 3.01], [4.002, 10.088, 6.671], [10.721, 6.607, 7.474], [7.804, 7.21, 1.145], [3.235, 7.118, 3.184], [5.866, 9.824, 0.112], [3.286, 8.43, 9.283], [3.518, 9.927, 4.07], [5.316, 5.494, 3.014], [8.378, 1.135, 3.244]], "La": [[8.031, 5.489, 5.667], [0.025, 7.798, 2.52], [6.845, 8.666, 7.464], [9.326, 4.593, 1.624], [3.727, 6.6, 6.337], [10.328, 3.263, 8.315], [2.802, 10.486, 0.801], [5.527, 2.141, 1.056], [10.646, 9.324, 9.27], [6.777, 8.609, 3.543], [1.998, 4.411, 2.167], [5.213, 6.368, 10.801]], "N": [[1.696, 6.5, 3.895], [5.114, 9.783, 5.005], [10.31, 6.095, 5.808], [8.254, 1.825, 8.176], [5.466, 2.821, 8.469], [1.169, 2.35, 6.731], [10.39, 3.073, 10.699], [7.269, 8.915, 0.782], [8.814, 10.345, 2.843], [8.12, 5.907, 10.902], [3.296, 0.54, 7.634]], "O": [[3.913, 1.571, 10.176], [2.2, 3.899, 10.512], [3.055, 6.676, 9.456], [1.748, 1.841, 1.339], [10.839, 9.228, 4.769], [6.243, 6.661, 1.967], [10.162, 8.867, 0.534], [9.353, 2.108, 2.094], [2.602, 9.452, 5.571], [6.207, 0.067, 9.724], [6.648, 6.863, 8.897], [4.661, 6.717, 4.198], [0.109, 4.263, 4.057], [0.662, 10.673, 7.281], [7.532, 2.668, 10.795], [1.829, 5.076, 6.06], [9.543, 2.952, 5.853], [9.203, 6.981, 8.393], [5.243, 1.631, 4.64], [1.965, 2.699, 3.968], [8.043, 4.602, 8.49], [6.992, 2.12, 2.875], [3.227, 8.803, 2.734], [3.92, 3.306, 5.859], [4.536, 8.795, 10.49], [5.535, 5.416, 6.706], [1.131, 1.423, 9.24], [1.96, 9.342, 9.935], [0.864, 10.475, 2.458], [8.89, 0.275, 10.739], [3.106, 4.23, 8.26], [0.77, 8.051, 7.412], [6.799, 4.744, 3.729], [5.062, 10.819, 1.324], [0.505, 5.443, 8.6], [3.771, 5.951, 1.948], [8.824, 7.0, 2.581], [4.855, 4.138, 10.885], [3.105, 0.614, 3.527], [7.79, 0.764, 5.112], [5.774, 0.062, 7.18], [4.137, 8.612, 7.715], [7.407, 7.7, 5.505], [4.591, 3.599, 3.18], [10.901, 1.187, 4.148], [6.827, 3.176, 5.878], [8.52, 9.854, 8.384], [0.308, 5.726, 1.453]], "Si": [[1.659, 0.974, 7.697], [8.071, 6.102, 9.252], [0.69, 5.575, 4.931]]}}, "run_times": ["melt and quench on the learned potential PET-MAD-S 1.6 (with VASP's single points, to correct its pressure), 6 runs (99 to 101 atoms): 5,973 to 8,147 s each on 4 vCPUs (AMD EPYC).", "r²SCAN+rVV10 relaxation in VASP, 6 runs (99 to 101 atoms): 253 to 886 s each on 16 vCPUs (AMD EPYC, Intel Xeon).", "r²SCAN response to a field in VASP, 4 runs (99 to 101 atoms): 1,467 to 2,448 s each on 16 vCPUs (AMD EPYC, Intel Xeon).", "r²SCAN+rVV10 force constants in VASP, 4 runs (99 to 101 atoms): 644 to 1,036 s each on 16 vCPUs (AMD EPYC, Intel Xeon).", "r²SCAN+rVV10 elastic constants in VASP, 6 runs (99 to 101 atoms): 1,142 to 2,771 s each on 16 vCPUs (AMD EPYC, Intel Xeon).", "HSE06 levels in VASP, 4 runs (99 to 101 atoms): 167 to 227 s each on 16 vCPUs (AMD EPYC, Intel Xeon).", "r²SCAN optical spectrum in VASP, 4 runs (99 to 101 atoms): 459 to 683 s each on 16 vCPUs (AMD EPYC, Intel Xeon)."]}